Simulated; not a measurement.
{"formula": "Sr3ZrV2O9", "space_group": "C2", "property": "magnetic ground state among collinear orders", "method": {"name": "r²SCAN+U (U = 1 eV on V)", "program": "dft", "known_error": "On oxides and halides with a U in our tests, it told rightly whether a magnet has a net moment or is an antiferromagnet in 158 of 184, missed measured ordered moments by 0.3 μB on average, and gave an order to 10 of 11 that really have none. Its competing phases and elements may have used one too. Put on one zero, their energies agreed within 0.13 meV per atom in nine of ten, but about one magnetic run in fifty ended in another state."}, "notes": ["The moments are spins alone, and a site's is that within a sphere whose radius is about 0.4 of its atom's shortest bond.", "A label such as O5 counts that element's sites, in the structure's order.", "A U can give moments to a compound with one d electron that really has none, as it does the metal SrVO₃, and VO₂, whose ions really pair.", "With a U, an order of the d orbitals can distort a crystal far more than it really does."], "caution": "Some of these results are doubtful; see the notes after them.", "structure": {"cell": {"a": 9.733, "b": 5.561, "c": 6.856, "beta": 90.95}, "sites": [["Sr", "2a", 0, 0, 0], ["Sr", "4c", 0.1658, 0.4996, 0.327], ["Zr", "2b", 0, 0.9988, 0.5], ["V", "4c", 0.1665, 0.4971, 0.8409], ["O", "2a", 0, 0.5125, 0], ["O", "4c", 0.0868, 0.2521, 0.6805], ["O", "4c", 0.0898, 0.7326, 0.6737], ["O", "4c", 0.1701, 0.9962, 0.3249], ["O", "4c", 0.2499, 0.2827, 0.0049]], "relaxed_in": "r²SCAN+U (U = 1 eV on V)", "starting_structure": "a calculated one from the Alexandria database"}, "values": {"magnetic_order": "antiferromagnetic", "kind_of_order_is_decided_in_this_method": true, "net_moment_μB_per_formula_unit": 0.0, "site_moments_μB": {"V": [0.75, -0.75], "O5": [0.05, -0.05]}, "list_of_orders": [{"order": "the ground state's order (spins opposed in none of the V–V pairs at 3.88 Å, all at 3.93 Å and all at 5.64 Å)", "energy_meV_per_magnetic_atom": -5.5}, {"order": "spins opposed in none of the V–V pairs at 3.88 Å, all at 3.93 Å and none at 5.64 Å", "energy_meV_per_magnetic_atom": -3.7}, {"order": "spins opposed in all of the V–V pairs at 3.88 Å, none at 3.93 Å and all at 5.64 Å", "energy_meV_per_magnetic_atom": -3.1}, {"order": "spins opposed in half of the V–V pairs at 3.88 Å, none at 3.93 Å and none at 5.64 Å", "energy_meV_per_magnetic_atom": -1.2}, {"order": "parallel spins", "energy_meV_per_magnetic_atom": 0}, {"order": "spins opposed in all of the V–V pairs at 3.88 Å, all at 3.93 Å and none at 5.64 Å", "energy_meV_per_magnetic_atom": 17.8}]}, "ground_state": {"method": "r²SCAN+U", "program": "dft", "energy_above_hull_meV_per_atom": 20}, "notes_on_the_results": {"notes": ["By their coarse meshes of k-points, the list's energies can be several meV off.", "The crystal's relaxation began in space group P-3m1 with 15 atoms in the primitive cell, and didn't keep that symmetry.", "Spins are parallel out to 3.88 Å, and opposed in all of the V–V pairs at 3.94 Å and in none at 5.56 Å. The spins form (100) layers 1.6 to 3.2 Å apart, two up and two down. The pairs that O bridges at over 140° are V–O–V at 3.88 Å (171°), all parallel; and V–O–V at 3.94 Å (175°), all opposed.", "This is the lowest state found from ten collinear starts. The list's distances and energies, per V, are from rougher runs with fewer k-points, on the structure relaxed from parallel spins. With the two compared states relaxed and with the full k-points, this state lies 5.7 meV per V below parallel spins. The list leaves out further states, from −1.0 up.", "The electrons with a U may settle in several states, and this is the lowest that a search found in this cell. The orbitals with a U have less symmetry than the starting structure, and the atoms were free to follow. A run that starts from free atoms' orbitals, with high parallel spins, ends instead in a metal. That lies 8 meV per atom above the lowest state that a search of the orbitals finds, with both on a starting guess that a learned potential had relaxed and DFT hadn't."]}}